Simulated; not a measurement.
{"series": "The ions of IrCl₃₋ₙBrₙ, in the gas", "what_changes": "the number of Cl ligands that Br replaces, n", "about": "These values are gathered from the members' own records, and the series may have further members that aren't given here. A pair of members is compared in the methods that have both. The methods disagree on it if two put it in opposite orders, each by more than any stated margin, and it's otherwise too close to tell if one is within that margin. Signs are counted likewise. A percentage is null where the mean size is within the margin. Agreement between methods doesn't show that they're right.", "quantities": [{"quantity": "the vertical ionisation energy, in eV", "methods_and_checks": ["Single points in PySCF, in a triple-zeta basis with diffuse functions (quadruple zeta for CCSD(T)), on ωB97X-D3(BJ) structures, with a shared spin–orbit shift and, unless the value is vertical, zero-point energy. A member may never have been made. The check that follows covers only the members that are marked as within it. On 24 measured vertical ionisation energies of transition metals' compounds (d⁰ and d¹⁰ halides and oxides, metallocenes and two carbonyls), ωB97M-V is off by a mean of 0.22 eV (2.3%), which passes the limit of 5% that was set beforehand, as do its trends."], "members": [{"member": "IrCl3", "ωB97M-V": 9.9, "PBE0-D3(BJ)": 9.67, "r²SCAN-D4": 9.42, "B2GP-PLYP-D3(BJ)": 9.62, "CCSD(T)": 9.77}, {"member": "IrCl2Br", "ωB97M-V": 9.68, "PBE0-D3(BJ)": 9.43, "r²SCAN-D4": 9.2, "B2GP-PLYP-D3(BJ)": 9.37, "CCSD(T)": 9.53}, {"member": "IrClBr2", "ωB97M-V": 9.52, "PBE0-D3(BJ)": 9.25, "r²SCAN-D4": 9.02, "B2GP-PLYP-D3(BJ)": 9.16, "CCSD(T)": 9.35}, {"member": "IrBr3", "ωB97M-V": 9.36, "PBE0-D3(BJ)": 9.08, "r²SCAN-D4": 8.86, "B2GP-PLYP-D3(BJ)": 8.98, "CCSD(T)": 9.18}], "agreement": {"margin": 0.05, "all methods": {"on_each_member's_sign": {"agree": 4, "disagree": 0}, "on_each_pair's_order": {"agree": 6, "disagree": 0}}, "PBE0-D3(BJ) against ωB97M-V": {"on_each_member's_sign": {"agree": 4, "disagree": 0}, "on_each_pair's_order": {"agree": 6, "disagree": 0}, "mean_difference": -0.257, "mean_absolute_difference_as_percent_of_the_mean_size": 2.7, "mean_absolute_difference_in_changes_between_members_as_percent_of_their_mean_size": 9.6}, "r²SCAN-D4 against ωB97M-V": {"on_each_member's_sign": {"agree": 4, "disagree": 0}, "on_each_pair's_order": {"agree": 6, "disagree": 0}, "mean_difference": -0.49, "mean_absolute_difference_as_percent_of_the_mean_size": 5.1, "mean_absolute_difference_in_changes_between_members_as_percent_of_their_mean_size": 4.5}, "B2GP-PLYP-D3(BJ) against ωB97M-V": {"on_each_member's_sign": {"agree": 4, "disagree": 0}, "on_each_pair's_order": {"agree": 6, "disagree": 0}, "mean_difference": -0.333, "mean_absolute_difference_as_percent_of_the_mean_size": 3.5, "mean_absolute_difference_in_changes_between_members_as_percent_of_their_mean_size": 19.7}, "CCSD(T) against ωB97M-V": {"on_each_member's_sign": {"agree": 4, "disagree": 0}, "on_each_pair's_order": {"agree": 6, "disagree": 0}, "mean_difference": -0.158, "mean_absolute_difference_as_percent_of_the_mean_size": 1.6, "mean_absolute_difference_in_changes_between_members_as_percent_of_their_mean_size": 9.6}}}, {"quantity": "the adiabatic ionisation energy, in eV", "methods_and_checks": ["Single points in PySCF, in a triple-zeta basis with diffuse functions (quadruple zeta for CCSD(T)), on ωB97X-D3(BJ) structures, with a shared spin–orbit shift and, unless the value is vertical, zero-point energy. A member may never have been made. Each ion has the lowest form that any start reached. Other isomers weren't searched for, and may lie lower. The check that follows covers only the members that are marked as within it. On 23 measured adiabatic ionisation energies of transition metals' compounds (small oxides, carbonyls, Cp compounds and three monofluorides), ωB97M-V is off by a mean of 0.22 eV (2.9%), which passes the limit of 5% that was set beforehand, as do its trends."], "members": [{"member": "IrCl3", "note": "The quartet of IrCl3⁺ lies too close to its doublet to be sure of its spin.", "ωB97M-V": 9.59, "PBE0-D3(BJ)": 9.38, "r²SCAN-D4": 9.19, "B2GP-PLYP-D3(BJ)": 9.26, "CCSD(T)": 9.43}, {"member": "IrCl2Br", "note": "The methods disagree on the spin of IrCl2Br⁺: the doublet is lower in B2GP-PLYP-D3(BJ), by up to 0.04 eV. The relaxed IrCl2Br⁺ is taken as the quartet in every method.", "ωB97M-V": 9.59, "PBE0-D3(BJ)": 9.34, "r²SCAN-D4": 9.13, "B2GP-PLYP-D3(BJ)": 9.28, "CCSD(T)": 9.48}, {"member": "IrClBr2", "note": "The methods disagree on the spin of IrClBr2⁺: the doublet is lower in B2GP-PLYP-D3(BJ), by up to 0.04 eV. The relaxed IrClBr2⁺ is taken as the quartet in every method.", "ωB97M-V": 9.43, "PBE0-D3(BJ)": 9.16, "r²SCAN-D4": 8.96, "B2GP-PLYP-D3(BJ)": 9.08, "CCSD(T)": 9.3}, {"member": "IrBr3", "note": "The methods disagree on the spin of IrBr3⁺: the doublet is lower in B2GP-PLYP-D3(BJ), by up to 0.03 eV. The relaxed IrBr3⁺ is taken as the quartet in every method.", "ωB97M-V": 9.28, "PBE0-D3(BJ)": 9.0, "r²SCAN-D4": 8.81, "B2GP-PLYP-D3(BJ)": 8.9, "CCSD(T)": 9.14}], "agreement": {"margin": 0.05, "all methods": {"on_each_member's_sign": {"agree": 4, "disagree": 0}, "on_each_pair's_order": {"agree": 5, "disagree": 0, "too_close_to_tell": 1}}, "PBE0-D3(BJ) against ωB97M-V": {"on_each_member's_sign": {"agree": 4, "disagree": 0}, "on_each_pair's_order": {"agree": 5, "disagree": 0, "too_close_to_tell": 1}, "mean_difference": -0.252, "mean_absolute_difference_as_percent_of_the_mean_size": 2.7, "mean_absolute_difference_in_changes_between_members_as_percent_of_their_mean_size": 21.1}, "r²SCAN-D4 against ωB97M-V": {"on_each_member's_sign": {"agree": 4, "disagree": 0}, "on_each_pair's_order": {"agree": 5, "disagree": 0, "too_close_to_tell": 1}, "mean_difference": -0.45, "mean_absolute_difference_as_percent_of_the_mean_size": 4.8, "mean_absolute_difference_in_changes_between_members_as_percent_of_their_mean_size": 20.2}, "B2GP-PLYP-D3(BJ) against ωB97M-V": {"on_each_member's_sign": {"agree": 4, "disagree": 0}, "on_each_pair's_order": {"agree": 5, "disagree": 0, "too_close_to_tell": 1}, "mean_difference": -0.342, "mean_absolute_difference_as_percent_of_the_mean_size": 3.6, "mean_absolute_difference_in_changes_between_members_as_percent_of_their_mean_size": 21.1}, "CCSD(T) against ωB97M-V": {"on_each_member's_sign": {"agree": 4, "disagree": 0}, "on_each_pair's_order": {"agree": 5, "disagree": 0, "too_close_to_tell": 1}, "mean_difference": -0.135, "mean_absolute_difference_as_percent_of_the_mean_size": 1.4, "mean_absolute_difference_in_changes_between_members_as_percent_of_their_mean_size": 14.7}}}, {"quantity": "the adiabatic electron affinity, in eV", "methods_and_checks": ["Single points in PySCF, in a triple-zeta basis with diffuse functions (quadruple zeta for CCSD(T)), on ωB97X-D3(BJ) structures, with a shared spin–orbit shift and, unless the value is vertical, zero-point energy. A member may never have been made. Each ion has the lowest form that any start reached. Other isomers weren't searched for, and may lie lower. The check that follows covers only the members that are marked as within it. On 36 measured adiabatic electron affinities of transition metals' compounds (mostly oxides and carbonyls, with only two halides), ωB97M-V is off by a mean of 0.20 eV (9.8%), which passes the limit of 12% that was set beforehand, as do its trends."], "members": [{"member": "IrCl3", "note": "The quartet of IrCl3⁻ lies too close to its doublet to be sure of its spin.", "ωB97M-V": 3.55, "PBE0-D3(BJ)": 3.27, "r²SCAN-D4": 3.1, "B2GP-PLYP-D3(BJ)": 3.36, "CCSD(T)": 3.46}, {"member": "IrCl2Br", "note": "The quartet of IrCl2Br⁻ lies too close to its doublet to be sure of its spin.", "ωB97M-V": 3.54, "PBE0-D3(BJ)": 3.25, "r²SCAN-D4": 3.09, "B2GP-PLYP-D3(BJ)": 3.33, "CCSD(T)": 3.43}, {"member": "IrClBr2", "note": "The quartet of IrClBr2⁻ lies too close to its doublet to be sure of its spin.", "ωB97M-V": 3.55, "PBE0-D3(BJ)": 3.26, "r²SCAN-D4": 3.08, "B2GP-PLYP-D3(BJ)": 3.32, "CCSD(T)": 3.44}, {"member": "IrBr3", "note": "The quartet of IrBr3⁻ lies too close to its doublet to be sure of its spin.", "ωB97M-V": 3.56, "PBE0-D3(BJ)": 3.26, "r²SCAN-D4": 3.08, "B2GP-PLYP-D3(BJ)": 3.3, "CCSD(T)": 3.44}], "agreement": {"margin": 0.05, "all methods": {"on_each_member's_sign": {"agree": 4, "disagree": 0}, "on_each_pair's_order": {"agree": 0, "disagree": 0, "too_close_to_tell": 6}}, "PBE0-D3(BJ) against ωB97M-V": {"on_each_member's_sign": {"agree": 4, "disagree": 0}, "on_each_pair's_order": {"agree": 0, "disagree": 0, "too_close_to_tell": 6}, "mean_difference": -0.29, "mean_absolute_difference_as_percent_of_the_mean_size": 8.2, "mean_absolute_difference_in_changes_between_members_as_percent_of_their_mean_size": null}, "r²SCAN-D4 against ωB97M-V": {"on_each_member's_sign": {"agree": 4, "disagree": 0}, "on_each_pair's_order": {"agree": 0, "disagree": 0, "too_close_to_tell": 6}, "mean_difference": -0.462, "mean_absolute_difference_as_percent_of_the_mean_size": 13.0, "mean_absolute_difference_in_changes_between_members_as_percent_of_their_mean_size": null}, "B2GP-PLYP-D3(BJ) against ωB97M-V": {"on_each_member's_sign": {"agree": 4, "disagree": 0}, "on_each_pair's_order": {"agree": 0, "disagree": 0, "too_close_to_tell": 6}, "mean_difference": -0.223, "mean_absolute_difference_as_percent_of_the_mean_size": 6.3, "mean_absolute_difference_in_changes_between_members_as_percent_of_their_mean_size": null}, "CCSD(T) against ωB97M-V": {"on_each_member's_sign": {"agree": 4, "disagree": 0}, "on_each_pair's_order": {"agree": 0, "disagree": 0, "too_close_to_tell": 6}, "mean_difference": -0.107, "mean_absolute_difference_as_percent_of_the_mean_size": 3.0, "mean_absolute_difference_in_changes_between_members_as_percent_of_their_mean_size": null}}}, {"quantity": "the peak of the total cross section for ionisation by electrons, in Å²", "methods_and_checks": ["The binary-encounter-Bethe (BEB) model, on PySCF's Hartree–Fock orbitals with its threshold moved to DFT's ionisation energy, or on G₀W₀'s levels from ωB97X-D3(BJ). Both have core potentials beyond Ne. On 1 measured peak cross section of a transition metal's compound, BEB on Hartree–Fock's levels is off by 0.30 Å² (2.0%), but that is too few to judge."], "members": [{"member": "IrCl3", "BEB on Hartree–Fock's levels": 13.4, "BEB on G₀W₀'s levels": 16.2}, {"member": "IrCl2Br", "BEB on Hartree–Fock's levels": 14.2, "BEB on G₀W₀'s levels": 17.2}, {"member": "IrClBr2", "BEB on Hartree–Fock's levels": 15.0, "BEB on G₀W₀'s levels": 18.1}, {"member": "IrBr3", "BEB on Hartree–Fock's levels": 15.9, "BEB on G₀W₀'s levels": 19.1}], "agreement": {"BEB on G₀W₀'s levels against BEB on Hartree–Fock's levels": {"on_each_member's_sign": {"agree": 4, "disagree": 0}, "on_each_pair's_order": {"agree": 6, "disagree": 0}, "mean_difference": 3.03, "mean_absolute_difference_as_percent_of_the_mean_size": 20.7, "mean_absolute_difference_in_changes_between_members_as_percent_of_their_mean_size": 15.7}}}, {"quantity": "the mean static electronic polarisability, in Å³", "methods_and_checks": ["ωB97M-V without its VV10 term, in PySCF, with all electrons in x2c-TZVPPall and diffuse functions. The polarisability is the electronic part alone, from the dipole in small static fields. The check that follows covers only the members that are marked as within it. On 16 measured polarisabilities (of hydrides, halides, three metallocenes and OsO4), ωB97M-V is off by a mean of 0.31 Å³ (3.6%), which passes the limit of 6% that was set beforehand, as do its trends."], "members": [{"member": "IrCl3", "ωB97M-V": 12.9}, {"member": "IrCl2Br", "ωB97M-V": 14.0}, {"member": "IrClBr2", "ωB97M-V": 15.4}, {"member": "IrBr3", "ωB97M-V": 16.9}]}]}